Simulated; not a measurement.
{"formula": "Au9InSn2", "space_group": "P-1", "property": "Bader charges", "method": {"name": "r²SCAN, with Bader's analysis of the density", "program": "our DFT code", "known_error": "In our tests on over 100 crystals, our DFT code's and VASP's mean charges of an element differed by 0.01 e in the median, and by about 0.3 e at most, in perchlorates, where our DFT code's match a calculation with all the electrons."}, "notes": ["Sites are numbered by element in the order of the structure's list, and are given only where an element's atoms differ by 0.05 e or more.", "A Bader charge is not an oxidation state: in a salt it's usually smaller, and in an alloy it also counts how the atoms share the space.", "Our own script averages the atoms' charges, and gives any maximum of the density on a bond between two like atoms of a non-metal or metalloid to those atoms.", "Electrons between the atoms, as in an electride, count as an atom's unless the density has a maximum there.", "The values leave out spin–orbit coupling."], "values": {"mean_charges_e": {"Au": -0.26, "In": 0.91, "Sn": 0.71}, "charges_of_unlike_sites_e": {"Au1": -0.2, "Au2": -0.25, "Au3": -0.25, "Au4": -0.31, "Au5": -0.26}, "mean_basin_volumes_Å3": {"Au": 20.0, "In": 16.1, "Sn": 20.1}}, "structure": {"cell": {"a": 5.804, "b": 6.849, "c": 7.184, "alpha": 104.27, "beta": 110.77, "gamma": 106.3}, "sites": [["Au", "1a", 0, 0, 0], ["Au", "2i", 0.016, 0.3023, 0.3676], ["Au", "2i", 0.1686, 0.1691, 0.7203], ["Au", "2i", 0.2481, 0.5847, 0.9921], ["Au", "2i", 0.4748, 0.3865, 0.2734], ["In", "1d", 0.5, 0, 0], ["Sn", "2i", 0.3094, 0.7636, 0.4037]], "relaxed_in": "r²SCAN", "starting_structure": "a calculated one from the Alexandria database"}, "ground_state": {"method": "r²SCAN", "program": "our DFT code", "energy_above_hull_meV_per_atom": 48, "magnetic_order": "none"}, "run_times": {"this_property": ["Our DFT code, r²SCAN single point with Bader charges (12 atoms, 420 k-points): 51 s on 16 vCPUs (Intel Xeon)."]}}